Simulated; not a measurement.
{"formula": "Na2Mn2PdO6", "space_group": "C2/m", "property": "relaxed structure and formation energy", "method": {"name": "r²SCAN+U (U = 1.7 eV on Mn)", "program": "dft", "known_error": "On oxides and halides with a U in our tests, it missed measured formation enthalpies by 0.03 eV per atom and volumes by 1% on average. Its competing phases and elements may have used any of our builds. Put on one zero, their energies agreed within 0.13 meV per atom in nine of ten, but about one magnetic run in fifty ended in another state."}, "notes": ["A learned potential took the relaxation's first steps, and DFT finished it. No distortion of lower symmetry was looked for, except any that an order of spins or orbitals brings, so the crystal may be unstable against one.", "The hull is built from a list of measured and predicted phases of these elements, in the same method. Most of those were relaxed by a learned potential and then loosely by DFT, which in a few left the potential's cell as it was.", "The energies of the metals with a U, and of O₂, F₂ and Cl₂, each have a shift that is fitted to measured formation enthalpies.", "A label such as O1 counts that element's sites, in the structure's order.", "The formation energy is relative to bcc Na, Mn's fitted energy, fcc Pd (ferromagnetic in r²SCAN, unlike the real metal; the moments lower that metal by about 10 meV per Pd atom) and O₂'s fitted energy.", "Our list of phases has no other structure of this formula, so none was compared.", "In our tests on oxides, the gap in r²SCAN with a U missed measured ones by 0.5 eV on average, and was about as often too wide as too narrow.", "r²SCAN+U can choose the wrong magnetic order, or give one to a crystal that really has none."], "caution": "Some of these results are doubtful; see the notes after them.", "structure": {"cell": {"a": 5.468, "b": 8.744, "c": 5.778, "beta": 110.06}, "sites": [["Na", "4g", 0, 0.1718, 0], ["Mn", "4h", 0, 0.334, 0.5], ["Pd", "2c", 0, 0, 0.5], ["O", "4i", 0.2644, 0, 0.3243], ["O", "8j", 0.2057, 0.1752, 0.7006]], "relaxed_in": "r²SCAN+U (U = 1.7 eV on Mn)", "before_relaxation": {"source": "a calculated one from the Alexandria database", "space_group": "C2/m", "cell": {"a": 5.527, "b": 8.91, "c": 5.867, "beta": 109.52}, "sites": [["Na", "4g", 0, 0.1713, 0], ["Mn", "4h", 0, 0.3337, 0.5], ["Pd", "2c", 0, 0, 0.5], ["O", "4i", 0.2658, 0, 0.3232], ["O", "8j", 0.2069, 0.1749, 0.6994]]}}, "values": {"formation_energy_eV_per_atom": -1.66, "energy_above_hull_meV_per_atom": 64, "band_gap_eV": 1.25, "gap_is_direct": false, "least_direct_gap_eV": 1.36, "density_g_per_cm3": 4.59, "volume_Å3_per_atom": 11.8, "magnetic_order": "antiferromagnetic", "kind_of_order_is_decided_in_this_method": true, "net_moment_μB_per_formula_unit": 0.0, "dimensions_of_bonding": 3, "is_polar": false, "nearest_neighbours_Å": {"Mn–O": 1.91, "Pd–O": 2.01, "Na–O": 2.34}, "neighbours": {"Na": "6 O (2 at 2.34, 2 at 2.37 and 2 at 2.45 Å) [NaO₆ octahedron, angles 73 to 110°]", "Mn": "6 O (2 at 1.91, 2 at 1.97 and 2 at 2.28 Å) [MnO₆ octahedron, uneven bonds, angles 81 to 102°]", "Pd": "6 O (4 at 2.01 and 2 at 2.03 Å) [PdO₆ octahedron, angles 81 to 99°]", "O1": "2 Mn at 1.97 Å, 1 Pd at 2.03 Å and 2 Na at 2.45 Å", "O2": "2 Mn at 1.91 and 2.28 Å, 1 Pd at 2.01 Å and 2 Na at 2.34 and 2.37 Å"}, "shortest_distances_of_other_pairs_Å": {"Mn–Mn": 2.9, "Mn–Pd": 2.92, "Na–Na": 3.0, "Na–Mn": 3.22, "Na–Pd": 3.26}, "lowest_mixture_of_other_formulas": [{"formula": "Na2Mn3O7", "space_group": "P-1", "share_of_atoms": 0.545, "formation_energy_eV_per_atom": -1.953, "structure_is_from": "the Materials Project"}, {"formula": "NaPd3O4", "space_group": "Pm-3n", "share_of_atoms": 0.242, "formation_energy_eV_per_atom": -0.965, "structure_is_from": "the Materials Project"}, {"formula": "NaMnO2", "space_group": "Pmmn", "share_of_atoms": 0.121, "formation_energy_eV_per_atom": -2.05, "structure_is_from": "the Materials Project"}, {"formula": "Na2MnO3", "space_group": "C2/m", "share_of_atoms": 0.091, "formation_energy_eV_per_atom": -1.938, "structure_is_from": "the Materials Project"}], "energy_above_that_mixture_meV_per_atom": 64}, "notes_on_the_results": {"notes": ["Through its 6 O, Na shares edges with 3 Na, 4 Mn and 2 Pd, and corners with 4 Mn and 2 Pd. Through its 6 O, Mn shares edges with 4 Na, 3 Mn and 3 Pd, and corners with 4 Na. Through its 6 O, Pd shares edges with 4 Na and 6 Mn, and corners with 4 Na.", "Occupations of the d shells' natural orbitals, out of 1 for each spin, with U = 1.7 eV on Mn: Mn, majority 0.99 × 3, 0.98, 0.47 and minority 0.26, 0.15, 0.08, 0.07 × 2.", "The electrons with a U may settle in several states, and this is the lowest that a search found in this cell.", "The band gap is indirect, from the zone-boundary point k = (0, 0, 0.5) to a point near k = (0.65, 0, −0.24). The least direct gap lies at a point near k = (0.67, 0.01, −0.14). Here k is in the reciprocal axes of the conventional cell."]}, "run_times": {"relaxation_and_ground_state": ["The learned potential PET-OMat, first guess at the structure, which DFT may not use (11 atoms): 8 s on 4 vCPUs (AMD EPYC).", "r²SCAN+U single point, 10 runs (11 atoms, spin-polarised): from 11 s (45 k-points, light settings) to 23 s (96 k-points, light settings) on 4 vCPUs (Intel Xeon), summing to 3.0 min.", "r²SCAN+U single point, 13 runs (spin-polarised): from 10 s (22 atoms, 60 k-points, light settings) to 24 s (22 atoms, 64 k-points, light settings) on 16 vCPUs (Intel Xeon), summing to 3.5 min.", "r²SCAN+U search for the lowest filling of the orbitals, 2 runs (11 atoms, 3×3×3 k-mesh, spin-polarised, light settings): 19 to 25 s each on 4 vCPUs (Intel Xeon).", "r²SCAN+U relaxation, 2 runs (11 atoms, spin-polarised): 16 s (160 k-points, 7 steps) and 39 s (294 k-points, 4 steps) on 16 vCPUs (Intel Xeon).", "r²SCAN+U single point with band energies, 3 runs (11 atoms, 294 k-points, spin-polarised): from 9 s (bands at 34 k-points) to 29 s (bands at 49 k-points) on 16 vCPUs, summing to 66 s.", "Together these used 1.7 vCPU-hours."]}}